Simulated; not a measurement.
{"formula": "Na3LiMo2O8·6H2O", "space_group": "R3c", "property": "orbital make-up of the electronic states", "method": {"name": "r²SCAN, with Löwdin's projections of the states", "program": "our DFT code", "known_error": "In our tests on 61 crystals, our DFT code and VASP agreed within 0.05 eV on a centre and 1 point on a share nine times in ten, but another choice of orbitals often changes a share by 10 to 60% of itself, and typically moves a centre by 0.1 eV, or by 0.3 for an early metal's d and 0.7 for a metal's p."}, "notes": ["Our DFT code projects the states on free atoms' orbitals, made orthogonal by Löwdin's method, and our own script averages over energy, so counts and shares are approximate.", "A shell's centre is the mean energy of the middle 80% of its filled states, over all its element's atoms, and its marks are the means around their 10% and 90% points. Its count includes its share of the bonds, so a formally empty shell has one too.", "What a shell has below the lowest energy that is counted, as in the 2s bands of N, O and F, is left out, so its count can be short.", "Energies are from the valence-band top, and states are counted down to −12 eV. A shell may have gaps between its marks, so its centre is a mean and needn't be a level. Weight in a distant band can pull a mark far out, and the centre too.", "The shares of the highest filled and the lowest empty state are means over any states that are degenerate with them. Those within 0.3 eV can differ, since a flatter band nearby can outweigh that state.", "The rest of the states lies in shells that aren't named, such as most elements' outer s, or in no orbital, as between the atoms. Most metals' empty p shells aren't projected on, so their neighbours' counts and shares take in part of that weight.", "The remaining notes are on the crystal's structure and ground state.", "In a wide-gap oxide of Ti, V, Nb, Ta, Mo or W, the gap in r²SCAN is typically 0 to 15% below the measured edge of absorption, by our tests."], "values": {"filled_shells": {"Mo 4d": {"electrons_per_atom": 3.4, "centre_eV": -2.91, "lower_mark_eV": -3.7, "upper_mark_eV": -2.4}, "O 2p": {"electrons_per_atom": 4.9, "centre_eV": -1.85, "lower_mark_eV": -5.4, "upper_mark_eV": -0.2}, "H 1s": {"electrons_per_atom": 0.4, "centre_eV": -5.95, "lower_mark_eV": -6.6, "upper_mark_eV": -3.4}}, "shares_within_0.3_eV_of_the_valence_band_top_percent": {"O 2p": 98, "the rest": 1}, "shares_within_0.3_eV_of_the_conduction_band_bottom_percent": {"Mo 4d": 56, "O 2p": 37, "H 1s": 2, "the rest": 5}, "shares_of_the_highest_filled_state_percent": {"O 2p": 99, "the rest": 1}, "shares_of_the_lowest_empty_state_percent": {"Mo 4d": 55, "O 2p": 35, "H 1s": 3, "the rest": 7}}, "structure": {"cell": {"a": 8.668, "c": 30.86}, "sites": [["Na", "18b", 0.0369, 0.2599, 0], ["Li", "6a", 0, 0, 0.2642], ["Mo", "6a", 0, 0, 0.1467], ["Mo", "6a", 0, 0, 0.3988], ["O", "6a", 0, 0, 0.2029], ["O", "6a", 0, 0, 0.4559], ["O", "18b", 0.068, 0.2186, 0.3802], ["O", "18b", 0.1147, 0.414, 0.2055], ["O", "18b", 0.148, 0.4349, 0.4508], ["O", "18b", 0.1595, 0.4592, 0.2936], ["H", "18b", -0.0271, 0.4171, 0.0912], ["H", "18b", -0.0101, 0.3409, 0.5371], ["H", "18b", 0.0489, 0.4551, 0.4574], ["H", "18b", 0.1342, 0.4326, 0.2369]], "relaxed_in": "r²SCAN", "starting_structure": "a measured one from the Crystallography Open Database"}, "ground_state": {"method": "r²SCAN", "program": "our DFT code", "energy_above_hull_meV_per_atom": 1, "magnetic_order": "none"}, "run_times": {"this_property": ["Our DFT code, r²SCAN single point with density of states (64 atoms, 4×4×4 k-mesh, 8×8×8 k-mesh for the density of states): 2.9 min on 16 vCPUs (AMD EPYC)."]}}